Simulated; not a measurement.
{"formula": "Ca3ScZr2As6", "space_group": "C2/m", "property": "relaxed structure and formation energy", "method": {"name": "r²SCAN", "program": "dft", "known_error": "On compounds other than oxides and halides in our tests, it missed measured formation enthalpies by 0.06 eV per atom and volumes by 1.6% on average. Its competing phases and elements may have used any of our builds. Put on one zero, their energies agreed within 0.13 meV per atom in nine of ten, but about one magnetic run in fifty ended in another state."}, "notes": ["A learned potential took the relaxation's first steps, and DFT finished it. No distortion of lower symmetry was looked for, except any that an order of spins or orbitals brings, so the crystal may be unstable against one.", "The hull is built from a list of measured and predicted phases of these elements, in the same method. Most of those were relaxed by a learned potential and then loosely by DFT, which in a few left the potential's cell as it was.", "In our tests the cohesive energies of 22 transition metals missed by 0.4 eV per atom on average, and a compound carries its elements' errors in proportion.", "The states at the Fermi level are averaged over about 0.1 eV.", "A label such as Ca1 counts that element's sites, in the structure's order.", "Our list of phases has no other structure of this formula, so none was compared."], "values": {"formation_energy_eV_per_atom": -1.398, "energy_above_hull_meV_per_atom": 21, "cohesive_energy_eV_per_atom": 4.64, "band_gap_eV": 0.0, "states_at_fermi_level_per_eV_per_atom": 0.21, "unenhanced_sommerfeld_coefficient_mJ_per_K2_per_mol_of_atoms": 0.5, "density_g_per_cm3": 4.76, "volume_Å3_per_atom": 23.19, "magnetic_order": "none", "dimensions_of_bonding": 3, "is_polar": false, "nearest_neighbours_Å": {"Zr–As": 2.75, "Sc–As": 2.76, "Ca–As": 2.95}, "neighbours": {"Ca1": "6 As (2 at 2.95 and 4 at 2.96 Å) [CaAs₆ octahedron, angles 84 to 96°]", "Ca2": "6 As (2 at 2.95 and 4 at 2.96 Å) [CaAs₆ octahedron, angles 84 to 96°]", "Sc": "6 As (4 at 2.76 and 2 at 2.77 Å) [ScAs₆ octahedron]", "Zr": "6 As at 2.75 Å [ZrAs₆ octahedron]", "As1": "2 Zr at 2.75 Å, 1 Sc at 2.77 Å and 3 Ca (1 at 2.95 and 2 at 2.96 Å)", "As2": "2 Zr at 2.75 Å, 1 Sc at 2.76 Å and 3 Ca (1 at 2.95 and 2 at 2.96 Å)"}, "shortest_distances_of_other_pairs_Å": {"Ca–Ca": 3.96, "Sc–Zr": 3.97, "Zr–Zr": 3.97}, "lowest_mixture_of_other_formulas": [{"formula": "CaZrAs2", "space_group": "R-3m", "share_of_atoms": 0.667, "formation_energy_eV_per_atom": -1.407, "structure_is_from": "Alexandria"}, {"formula": "CaAs", "space_group": "P-62m", "share_of_atoms": 0.167, "formation_energy_eV_per_atom": -1.288, "structure_is_from": "the Materials Project"}, {"formula": "ScAs", "space_group": "Fm-3m", "share_of_atoms": 0.167, "formation_energy_eV_per_atom": -1.593, "structure_is_from": "the Materials Project"}], "energy_above_that_mixture_meV_per_atom": 21}, "structure": {"cell": {"a": 6.884, "b": 11.909, "c": 7.165, "beta": 108.65}, "sites": [["Ca", "2a", 0, 0, 0], ["Ca", "4g", 0, 0.3336, 0], ["Sc", "2d", 0, 0.5, 0.5], ["Zr", "4h", 0, 0.1669, 0.5], ["As", "4i", 0.24, 0, 0.7251], ["As", "8j", 0.2425, 0.3325, 0.7249]], "relaxed_in": "r²SCAN", "before_relaxation": {"source": "a calculated one from the Alexandria database", "space_group": "C2/m", "cell": {"a": 6.885, "b": 11.931, "c": 7.214, "beta": 108.6}, "sites": [["Ca", "2a", 0, 0, 0], ["Ca", "4g", 0, 0.3333, 0], ["Sc", "2d", 0, 0.5, 0.5], ["Zr", "4h", 0, 0.1667, 0.5], ["As", "4i", 0.2408, 0, 0.7258], ["As", "8j", 0.2424, 0.3328, 0.7254]]}}, "notes_on_the_results": {"notes": ["Through its 6 As, each Ca shares edges with 6 Ca, 2 Sc and 4 Zr, and corners with 2 Sc and 4 Zr. Through its 6 As, Sc shares edges with 6 Ca and 6 Zr, and corners with 6 Ca. Through its 6 As, Zr shares edges with 6 Ca, 3 Sc and 3 Zr, and corners with 6 Ca.", "The formation energy is relative to fcc Ca, hcp Sc (ferromagnetic in r²SCAN, unlike the real metal; the moments lower that metal by about 40 meV per Sc atom), ω-Zr (lower in r²SCAN than its usual form) and black As (not its usual form).", "No moments survive from a start with parallel spins."]}, "run_times": {"relaxation_and_ground_state": ["The learned potential PET-MAD, first guess at the structure, which DFT may not use (12 atoms): 13 s on 4 vCPUs (AMD EPYC).", "r²SCAN single point, 2 runs (12 atoms): 19 s (5×5×5 k-mesh, light settings) and 21 s (32 k-points, spin-polarised) on 4 vCPUs (AMD EPYC).", "r²SCAN single point, 2 runs (12 atoms): 11 s (5×5×5 k-mesh, spin-polarised, light settings) and 17 s (7×7×7 k-mesh) on 16 vCPUs (AMD EPYC).", "r²SCAN relaxation (12 atoms, 160 k-points, 4 steps): 18 s on 16 vCPUs (AMD EPYC).", "r²SCAN single point with band energies (12 atoms, 180 k-points, bands at 222 k-points): 36 s on 16 vCPUs (AMD EPYC).", "Together these used 25 vCPU-minutes."]}}